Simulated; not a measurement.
{"material": "amorphous SiO₂/largely crystalline HfO₂ with an oxide layer of 75% Be and 25% Sr", "family": "dipole layers between amorphous silica and largely crystalline hafnia", "design": {"dopant": "Be", "codopant": "Sr", "share": 25}, "added_cations_1e14_per_cm2": {"Be": 5.44, "Sr": 1.81}, "method": "Learned potentials made this structure. NEP89 quenched the two films, and PET-MAD relaxed them, and then, with every mass set to 25 u, melted the middle of the stack at 5000 K, held it at 3200 K for 4.5 ps, cooled it to 1400 K in 9 ps and then to 100 K, and relaxed it. r²SCAN at 500 eV (PAW, Γ point, dipole correction) then relaxed it for up to 12 steps, towards 0.12 eV/Å. Atoms tagged 0 stayed where the potentials put them, and those tagged 2 moved as one body. The undoped stacks' and crystalline oxides' values were calculated beforehand in the DFT code, with the same PAW files. A threshold shift is the vacuum step of a blank, which is the same stack with a layer of HfO₂, less this stack's.", "check_against_measurements": "This method missed its check: for six elements, differences between mean shifts were 0.32 V off, where 0.25 was allowed and predicting no change gives 0.44. That supports a large change's direction, and not its size. The other quantities are unchecked. No measured shift was compared for Be. Measured with Sr alone, in other stacks: the most negative of five caps of unknown dose (Kirsch et al., Applied Physics Letters, 2008), whose shifts were 0.25 to 0.6 V in size (Sivasubramani et al., VLSI Symposium 2007).", "limits": "There is no silicon channel, gate metal or fixed charge, and the layer was put at the interface by hand. The potentials have no explicit long-range electrostatics. PET-MAD's energies favour large dipoles more than r²SCAN's do, so it probably exaggerates differences between layers. The slab's free faces can set its gap. The melt's height is fixed by an assumed volume for each oxide, which the added thickness mostly repeats.", "note": "This is one small glass. Its step scatters from glass to glass by 0.6 to 1.2 V, depending on the layer, so only the mean of many is a prediction. A state's shares are as the DFT code divides it among the atoms, and another division would give other shares.", "zero_of_the_shifts": "The blank only adds HfO₂ to HfO₂, which should shift nothing, yet its vacuum step lies 0.26 ± 0.05 V from that of the stack with no layer, for an unknown cause. So the zero of these shifts is unsure by about that much, and those from the blank were mostly more negative than the measured ones.", "threshold_shift_of_all_cells_V": {"mean": -0.321, "standard_error": 0.072, "cells": 128, "mean_from_the_stack_with_no_layer": -0.056}, "r2SCAN": {"vacuum_step_hafnia_less_silica_eV": -2.317, "slab_gap_eV": 3.271, "highest_filled_state_shares": {"O": 0.94, "Si": 0.05, "Hf": 0.0, "Be": 0.01, "Sr": 0.0}, "lowest_empty_state_shares": {"O": 0.39, "Si": 0.0, "Hf": 0.61, "Be": 0.0, "Sr": 0.0}, "threshold_shift_V": -0.068, "largest_force_left_eV_per_angstrom": 0.15, "dopants": {"Be": {"effective_coordination_number": 3.34, "oxygen_bond_angstrom": 1.61, "share_of_its_oxygens_on_Si": 0.53, "share_of_its_oxygens_on_Hf": 0.76}, "Sr": {"effective_coordination_number": 4.91, "oxygen_bond_angstrom": 2.585, "share_of_its_oxygens_on_Si": 0.7, "share_of_its_oxygens_on_Hf": 0.7}}, "Si_O_Si_bridges": 38, "oxygens_on_one_Si": 20, "O_O_bonds": 0}, "structure_from_the_learned_potentials": {"cell_angstrom": [10.5, 10.5, 28.0], "elements": "O Si Si Si O O O Si O O O Si Si O Si O Si Si Si O Si O O Si O O O Si Si O O O O O Si O O Si O O Si O O O O Si O O Si O O O O Si O Si O O O Si Si O O Si O O O O O O O O Hf O O Hf O O O O Hf O O Hf Hf O Hf O O O Hf O Hf O O O O O Hf O Hf O O O Hf O O Hf O O Hf Hf O O Hf O O O O Hf Hf O O O O Hf O Hf O O Hf O O O Hf O O O Hf O Hf O O Hf Be O Sr O O Be Be O O Be Be O Sr Be O O", "tags": "1110001111100100011011100101100111000101100000110010101100000111001000012121221112122112221111122121211122121111212222112211112222121122222211211111111111111111", "positions_angstrom": [[2.491, 3.862, 12.162], [3.792, 4.49, 11.434], [6.81, 6.829, 9.102], [1.159, 3.825, 6.004], [6.919, 7.622, 6.02], [6.469, 1.469, 6.242], [9.879, 4.232, 9.905], [0.085, 5.221, 14.766], [6.712, 1.308, 16.23], [7.974, 0.456, 11.274], [2.453, 2.946, 16.948], [8.874, 3.632, 6.33], [10.361, 4.846, 8.505], [3.302, 2.183, 14.483], [3.841, 4.795, 5.808], [1.033, 4.197, 7.591], [7.846, 0.888, 6.919], [7.215, 1.198, 9.928], [4.375, 10.182, 10.109], [4.77, 3.497, 5.409], [6.222, 3.169, 12.908], [10.188, 0.969, 10.184], [1.803, 1.07, 12.779], [8.081, 8.376, 6.904], [1.217, 0.791, 8.241], [10.261, 5.589, 16.359], [1.856, 8.238, 7.422], [1.423, 10.066, 12.223], [0.634, 10.411, 9.434], [8.982, 2.022, 6.623], [10.392, 9.069, 8.874], [5.125, 4.178, 12.301], [6.332, 7.316, 10.636], [5.36, 7.506, 13.058], [2.26, 1.358, 7.138], [3.602, 4.779, 7.407], [3.718, 9.927, 8.632], [9.515, 0.804, 11.636], [2.317, 4.683, 5.216], [7.442, 2.763, 9.972], [3.628, 2.239, 16.063], [7.567, 8.204, 8.463], [1.594, 2.268, 5.99], [10.159, 4.002, 5.378], [4.715, 6.122, 5.487], [6.066, 3.047, 6.292], [3.858, 6.156, 11.338], [5.8, 0.401, 9.925], [0.318, 7.854, 7.898], [0.245, 6.421, 8.671], [1.594, 9.812, 10.614], [8.157, 9.908, 6.363], [4.159, 5.38, 18.37], [4.162, 3.597, 8.35], [7.673, 3.584, 12.404], [4.921, 7.383, 11.485], [7.372, 3.883, 5.768], [3.384, 2.216, 7.951], [7.768, 0.681, 8.504], [3.17, 9.232, 7.255], [5.41, 7.195, 6.496], [3.982, 3.949, 9.905], [7.645, 5.57, 9.554], [6.394, 2.878, 15.98], [5.585, 6.609, 8.011], [2.811, 0.039, 6.362], [3.706, 0.639, 11.214], [9.612, 7.793, 6.777], [8.996, 4.578, 7.652], [4.389, 8.449, 6.564], [5.712, 3.369, 7.864], [4.322, 8.741, 10.879], [4.161, 0.138, 22.355], [0.624, 2.101, 15.345], [5.633, 0.139, 20.971], [3.198, 0.214, 18.659], [2.868, 8.896, 22.728], [8.153, 7.137, 20.776], [1.664, 0.124, 17.297], [7.02, 9.227, 19.122], [1.303, 2.899, 13.572], [8.157, 3.638, 20.777], [0.031, 8.765, 15.65], [4.161, 3.639, 22.358], [6.745, 5.391, 21.262], [4.093, 0.768, 16.6], [0.568, 1.853, 17.238], [5.628, 7.14, 20.968], [0.062, 1.888, 22.779], [0.062, 8.89, 22.781], [3.955, 0.622, 13.16], [5.015, 9.918, 14.533], [8.179, 3.615, 18.715], [7.232, 1.883, 18.971], [1.553, 5.322, 18.848], [2.908, 0.14, 20.77], [5.309, 8.887, 22.784], [7.198, 6.511, 15.81], [9.413, 3.638, 22.359], [1.703, 8.853, 19.199], [1.495, 5.393, 21.256], [9.055, 8.009, 17.785], [10.082, 3.603, 18.003], [1.836, 7.534, 17.082], [1.498, 1.89, 21.255], [0.377, 7.142, 20.966], [4.664, 6.924, 16.026], [6.748, 1.889, 21.264], [4.861, 3.266, 16.49], [9.542, 0.413, 17.625], [5.953, 8.062, 14.877], [9.022, 7.453, 15.616], [5.633, 3.64, 20.971], [4.229, 8.885, 18.506], [1.497, 8.891, 21.254], [0.382, 0.14, 20.965], [0.06, 5.39, 22.781], [5.306, 5.39, 22.784], [7.879, 8.452, 14.3], [3.248, 3.536, 18.775], [9.411, 7.139, 22.358], [8.159, 0.133, 20.778], [6.41, 7.259, 18.213], [5.62, 1.666, 12.861], [6.987, 5.103, 19.083], [7.596, 0.234, 17.913], [2.906, 3.641, 20.774], [9.416, 0.136, 22.357], [8.12, 5.391, 22.732], [8.122, 1.891, 22.733], [0.411, 9.006, 17.536], [2.866, 5.395, 22.727], [6.244, 9.463, 16.751], [7.261, 3.892, 16.891], [6.747, 8.889, 21.261], [2.902, 7.148, 20.772], [0.381, 3.641, 20.966], [2.87, 1.892, 22.727], [4.158, 7.141, 22.356], [5.31, 1.889, 22.784], [2.989, 7.158, 18.59], [1.69, 1.958, 19.131], [8.12, 8.888, 22.734], [5.928, 5.707, 17.201], [0.408, 4.974, 17.758], [10.005, 6.577, 14.039], [8.532, 7.847, 12.044], [9.922, 3.993, 13.954], [2.446, 9.221, 13.125], [8.26, 4.111, 9.806], [9.009, 3.292, 12.924], [10.232, 9.95, 12.347], [1.643, 4.887, 14.573], [5.76, 8.676, 18.098], [7.809, 7.795, 18.772], [9.894, 2.076, 12.559], [2.412, 7.358, 14.715], [5.422, 0.092, 15.948], [6.424, 3.447, 14.518], [4.28, 1.895, 18.967]]}, "structure_after_r2SCAN": {"cell_angstrom": [10.5, 10.5, 28.0], "elements": "O Si Si Si O O O Si O O O Si Si O Si O Si Si Si O Si O O Si O O O Si Si O O O O O Si O O Si O O Si O O O O Si O O Si O O O O Si O Si O O O Si Si O O Si O O O O O O O O Hf O O Hf O O O O Hf O O Hf Hf O Hf O O O Hf O Hf O O O O O Hf O Hf O O O Hf O O Hf O O Hf Hf O O Hf O O O O Hf Hf O O O O Hf O Hf O O Hf O O O Hf O O O Hf O Hf O O Hf Be O Sr O O Be Be O O Be Be O Sr Be O O", "tags": "1110001111100100011011100101100111000101100000110010101100000111001000012121221112122112221111122121211122121111212222112211112222121122222211211111111111111111", "positions_angstrom": [[2.357, 4.394, 11.832], [3.709, 4.961, 11.199], [6.76, 6.893, 9.11], [1.159, 3.825, 6.004], [6.919, 7.622, 6.02], [6.469, 1.469, 6.242], [9.877, 4.308, 9.949], [-0.068, 5.915, 14.266], [6.61, 2.07, 15.859], [7.884, 0.637, 11.216], [2.355, 3.703, 16.464], [8.874, 3.632, 6.33], [10.361, 4.846, 8.505], [3.103, 2.827, 14.04], [3.841, 4.795, 5.808], [1.033, 4.197, 7.591], [7.846, 0.888, 6.919], [7.174, 1.349, 9.833], [4.302, 10.483, 10.018], [4.77, 3.497, 5.409], [6.198, 3.808, 12.486], [10.077, 1.075, 10.072], [1.63, 1.649, 12.401], [8.081, 8.376, 6.904], [1.217, 0.791, 8.241], [10.101, 6.317, 15.863], [1.856, 8.238, 7.422], [1.299, 10.56, 12.19], [0.553, 10.47, 9.418], [8.982, 2.022, 6.623], [10.392, 9.069, 8.874], [5.014, 4.864, 12.176], [6.204, 7.536, 10.568], [5.013, 7.8, 13.011], [2.26, 1.358, 7.138], [3.602, 4.779, 7.407], [3.718, 9.927, 8.632], [9.394, 1.165, 11.531], [2.317, 4.683, 5.216], [7.476, 2.874, 9.819], [3.519, 2.989, 15.582], [7.567, 8.204, 8.463], [1.594, 2.268, 5.99], [10.159, 4.002, 5.378], [4.715, 6.122, 5.487], [6.066, 3.047, 6.292], [3.684, 6.609, 10.99], [5.719, 0.675, 9.816], [0.318, 7.854, 7.898], [0.245, 6.421, 8.671], [1.456, 9.95, 10.673], [8.157, 9.908, 6.363], [4.041, 6.153, 17.99], [4.162, 3.597, 8.35], [7.593, 4.27, 11.797], [4.803, 7.726, 11.39], [7.372, 3.883, 5.768], [3.384, 2.216, 7.951], [7.768, 0.681, 8.504], [3.17, 9.232, 7.255], [5.41, 7.195, 6.496], [4.057, 4.111, 9.862], [7.646, 5.709, 9.588], [6.341, 3.628, 15.508], [5.585, 6.609, 8.011], [2.811, 0.039, 6.362], [3.525, 1.081, 10.891], [9.612, 7.793, 6.777], [8.996, 4.578, 7.652], [4.389, 8.449, 6.564], [5.712, 3.369, 7.864], [4.353, 9.218, 11.031], [4.044, 0.988, 21.888], [0.414, 2.835, 14.936], [5.516, 0.989, 20.503], [3.083, 1.047, 18.186], [2.752, 9.746, 22.26], [8.036, 7.987, 20.309], [1.552, 0.918, 16.835], [6.918, 10.048, 18.698], [1.097, 3.483, 13.143], [8.04, 4.488, 20.31], [-0.252, 9.588, 15.212], [4.044, 4.489, 21.891], [6.628, 6.241, 20.794], [4.024, 1.545, 16.161], [0.432, 2.621, 16.817], [5.511, 7.99, 20.501], [-0.055, 2.738, 22.311], [-0.055, 9.74, 22.313], [3.835, 1.263, 12.815], [4.988, 10.64, 14.136], [8.081, 4.415, 18.264], [7.134, 2.7, 18.541], [1.411, 6.119, 18.34], [2.791, 0.99, 20.302], [5.192, 9.737, 22.316], [7.045, 7.262, 15.472], [9.296, 4.488, 21.891], [1.607, 9.657, 18.715], [1.378, 6.243, 20.789], [8.969, 8.742, 17.396], [9.965, 4.39, 17.557], [1.71, 8.336, 16.568], [1.381, 2.74, 20.788], [0.26, 7.992, 20.498], [4.489, 7.779, 15.889], [6.631, 2.739, 20.796], [4.769, 4.05, 15.769], [9.435, 1.2, 17.227], [5.839, 8.779, 14.562], [8.902, 8.165, 15.172], [5.516, 4.49, 20.504], [4.144, 9.747, 18.076], [1.38, 9.741, 20.786], [0.265, 0.99, 20.497], [-0.057, 6.24, 22.314], [5.19, 6.24, 22.317], [7.686, 9.055, 13.82], [3.057, 4.377, 18.302], [9.294, 7.989, 21.89], [8.042, 0.983, 20.31], [6.311, 8.069, 17.861], [5.506, 2.346, 12.448], [6.928, 5.932, 18.651], [7.499, 1.031, 17.507], [2.789, 4.491, 20.307], [9.299, 0.986, 21.89], [8.002, 6.241, 22.264], [8.005, 2.741, 22.265], [0.283, 9.786, 17.051], [2.749, 6.245, 22.26], [6.176, 10.219, 16.338], [7.092, 4.66, 16.496], [6.63, 9.739, 20.794], [2.784, 7.998, 20.304], [0.264, 4.491, 20.498], [2.752, 2.742, 22.259], [4.041, 7.991, 21.889], [5.193, 2.739, 22.316], [2.931, 8.022, 18.035], [1.552, 2.779, 18.677], [8.002, 9.738, 22.267], [5.829, 6.489, 16.899], [0.269, 5.762, 17.27], [9.861, 7.285, 13.571], [8.518, 8.425, 11.584], [9.779, 4.702, 13.41], [2.41, 9.926, 13.151], [8.196, 4.272, 10.002], [8.89, 3.902, 12.454], [10.142, 10.443, 12.389], [1.482, 5.534, 14.148], [5.678, 9.477, 17.691], [7.727, 8.57, 18.391], [9.643, 2.558, 12.299], [2.541, 7.778, 14.275], [5.36, 0.844, 15.538], [6.728, 4.016, 14.033], [4.139, 2.762, 18.468]]}, "run_times": ["melt and quench of 2 cells with the learned potential PET-MAD, 64 runs (160 atoms): 2,404 to 5,234 s each on 4 vCPUs (AMD EPYC, Intel Xeon).", "r²SCAN relaxation, 128 runs (160 atoms): 104 to 851 s each on 16 vCPUs (AMD EPYC, Intel Xeon).", "HSE06 single point, 4 runs (160 atoms): 372 to 573 s each on 16 vCPUs (AMD EPYC, Intel Xeon)."]}